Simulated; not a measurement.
{"formula": "CaCuSb", "space_group": "P6_3/mmc", "property": "point defect", "of": {"defect": "Ca vacancy"}, "method": {"name": "r²SCAN supercell at one k-point, searched from several starting structures in PBEsol, corrected for its size, and set against HSE06's band edges", "program": "VASP 6.6.1, with our DFT code for the band edges and the permittivity, and pydefect 0.10.1 for the correction", "known_error": "This sort of defect wasn't checked systematically, but donors' levels deeper than 0.1 eV were 0.4 eV from measured ones on average, and anion vacancies' 0.6 eV; formation energies were 0.5 eV off for Schottky and Frenkel pairs, nearly all in halides, and a like calculation of neutral oxygen vacancies was 0.8 eV off; those tests had no host whose gap r²SCAN closes."}, "notes": ["Charges from +2 to −2 were calculated, in a supercell of 48 atoms whose images lie 11.3 Å apart. There, at one mean-value k-point, away from Γ, VASP relaxed nine defect structures with PBEsol, and then, with r²SCAN, the best at each charge that the defect held. A relaxation stops, often at its first step in the second functional, once it is predicted to gain under 4 meV more in the first or 8 meV in the second, and that gain is counted. One that runs out of steps may have up to 50 meV left. The size correction (after Kumagai and Oba) uses a static permittivity of 18 to 24 by axis, from our DFT code's perturbation theory with r²SCAN. That functional gives this crystal next to no gap, so the permittivity is a rough one, from a coarse k-mesh that avoids the points of high symmetry, and with the response to a field in HSE06.", "At a charge of 0 or above, the vacancy's holes can bond the anions around it in many ways. So further starting structures brought those anions together, or moved one towards the empty site. The most promising new structures, if any, were also relaxed in r²SCAN, and count where it finds them clearly lower. A still lower one isn't ruled out."], "caution": "Some of these results are doubtful; see the notes after them.", "structure": {"cell": {"a": 4.432, "c": 8.241}, "sites": [["Ca", "2a", 0, 0, 0], ["Cu", "2c", "1/3", "2/3", 0.25], ["Sb", "2d", "1/3", "2/3", 0.75]], "relaxed_in": "r²SCAN", "starting_structure": "a measured one from the Crystallography Open Database"}, "values": {"host_band_gap_eV": 0.29, "stable_charges": [0, -1, -2], "transition_levels": [{"charges": "0/-1", "above_valence_band_eV": 0.01, "below_conduction_band_eV": 0.29, "kind": "shallow acceptor"}, {"charges": "-1/-2", "above_valence_band_eV": 0.02, "below_conduction_band_eV": 0.27, "kind": "shallow acceptor"}], "formation_energy_with_fermi_level_at_valence_band_top_eV": {"0": 0.28, "-1": 0.29, "-2": 0.32}, "formation_energy_with_fermi_level_in_mid_gap_eV": 0.02, "growth_for_these_energies": {"favours_the_defect": "most", "chemical_potentials_from_elements_at_0_K_eV": {"Ca": -2.37}, "in_equilibrium_with": ["elemental Cu", "elemental Sb"]}, "opposite_growth": {"chemical_potentials_from_elements_at_0_K_eV": {"Ca": -1.39}, "in_equilibrium_with": ["elemental Cu", "solid Ca₁₆Sb₁₁ from Alexandria"], "adds_to_formation_energy_eV": 0.98}}, "ground_state": {"method": "r²SCAN", "program": "our DFT code", "energy_above_hull_meV_per_atom": 0, "magnetic_order": "none"}, "notes_on_the_results": {"notes": ["Aligned by the mean electrostatic potential, HSE06's valence-band top lies 0.22 eV below r²SCAN's, and its conduction-band bottom 0.09 eV above r²SCAN's, whose bands overlap by 0.01 eV with the supercell's settings. Since its bands meet or nearly do, r²SCAN's edges needn't be the same states as HSE06's, so whatever rests on them is rough. Spin–orbit coupling is left out, and may narrow that gap by up to a few tenths of an eV. Unless it is said below, a deep level stays put while those edges move, so its depth changes by that edge's shift.", "The level (0/−1) is shallow: no deeper state of its hole was found by a search that began in PBEsol, and a hydrogen-like model with a calculated band mass of 0.17 free-electron masses binds it by under 0.01 eV. The level (−1/−2) is shallow: no deeper state of its hole was found by a search that began in PBEsol, and a hydrogen-like model with a calculated band mass of 0.17 free-electron masses binds it by roughly 0.024 eV.", "At a charge of −2, its 6 nearest Cu (at first 3.29 Å away) move by under 0.05 Å on average, and its 6 nearest Sb (at first 3.29 Å away) move by under 0.05 Å on average.", "With the Fermi level less than 0.14 eV below the conduction-band bottom its energy is below zero, so it would form until it had pushed the Fermi level back.", "With so narrow a gap in r²SCAN the bands are far from parabolic, so the band mass is rough, and so is a shallow level's depth.", "The remaining notes are on the crystal's structure and ground state.", "The ground state's bands, in r²SCAN, touch or overlap only slightly, and that functional can close a real gap.", "Spin–orbit coupling takes the ground state's density of states at the Fermi level from 0.02 to 0.06 per eV per atom."]}, "run_times": {"this_property": ["Our DFT code, r²SCAN single point (6 atoms, 75 k-points): 5 s on 4 vCPUs (AMD EPYC).", "Our DFT code, HSE06 single point with band energies (6 atoms, 144 k-points, bands at 1 k-point): 30 s on 16 vCPUs (AMD EPYC).", "Our DFT code, r²SCAN single point with band energies (6 atoms, 196 k-points, bands at 4 k-points): 7 s on 4 vCPUs (AMD EPYC).", "Our DFT code, r²SCAN DFPT permittivity and Born charges with their ground state, stopped by an error (6 atoms, 75 k-points): 61 s on 16 vCPUs (AMD EPYC).", "Our DFT code, HSE06 DFPT permittivity and Born charges with their ground state (6 atoms, 75 k-points): 12 min on 16 vCPUs (AMD EPYC).", "Our DFT code, r²SCAN DFPT Γ-point phonons with their ground state (6 atoms, 75 k-points): 8.6 min on 4 vCPUs (AMD EPYC).", "pydefect, finite-size charge corrections, 5 runs: 2 to 4 s each on 4 vCPUs, summing to 12 s.", "Its runs, timed or not, include those on the perfect crystal, and any on an element, but not those behind its hull of competing phases."]}}